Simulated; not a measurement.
{"film": "amorphous In–Zn oxide (In:Zn = 1:2)", "defect": "one added H", "method": "Plane-wave PAW DFT in VASP 6.6.1, with the potentials In_d, Ga_d_GW, Zn, O and H, at 450 eV, in a periodic amorphous cell of about 72 metal atoms, made self-consistent at the one k-point (¼, ¼, ¼). Each run begins with a rough one in PBEsol, which in a charged cell gives a BRMIX warning, as it starts from neutral atoms. Every run is a single point at a structure that r²SCAN relaxed in our DFT code, in a cell that a learned potential had quenched. A defect's structure is a minimum from a search about one site. It needn't be the lowest there, nor its charge the stable one. The cell has one defect for about 100 O, and a uniform background cancels any charge. Its O are matched to the perfect film's by the least movement, which also names any vacant site, and a distance from the defect is from the nearest of that site and its H. r²SCAN and LAK are meta-GGAs, and HSE06 is a screened hybrid. A shift is a core electron's binding energy, as XPS sees it, less its element's mean in the perfect cell. An initial-state shift has no hole, and is that of the depth of r²SCAN's 1s level, for the metals too. A shift with the hole comes from the cost in total energy of taking an electron from one atom's O 1s, In 3d, Ga 2p or Zn 2p shell and out of the cell, while the valence electrons relax, without spin, and the atoms and the other core electrons are held. That cost less the 1s level's depth is set against its mean over eight O, or two atoms of that metal, drawn at random from the perfect cell, and the difference is added to the initial-state shift. A defect's cell is aligned with the perfect one on the levels of the half of the atoms that lie furthest from the defect. The atoms described are any hydroxyl's O, the nearest metal to any H on metal and, where electrons are trapped, the nearby metal or pair of metals whose spheres gain most s electrons in r²SCAN. Beside an H, those must also match the metals that hold the electrons in our DFT code. If that leaves no O or no metal, the most changed one is added, which is that within 4 Å whose 1s level the defect moves most, up or down. In, Ga and Zn count as bonded to O within 2.65, 2.35 and 2.5 Å, and to H within 2.45, 2.2 and 2.25, and H to O within 1.3.", "film's_making": "The film is modelled by 7 cubic, periodic and stoichiometric cells of 156 atoms, with no surface and no hydrogen of their own. A learned potential cooled each from a melt, at 10 K/ps from 1,900 to 700 K, at no pressure. 1 more of this film's cells was dropped for beginning to crystallise. r²SCAN relaxed the cells to zero pressure, though a cube keeps a shear stress of about 1 GPa, and aged them: it put a vacancy (neutral, and +2) or a proton at each O, or a hydride beside each metal atom, relaxed, undid that and relaxed again, and kept any form that was over 0.04 eV lower with no O–O or metal–metal bond. A wider search can still find lower ones. A sputtered or ALD film isn't made so, and its structure may differ.", "known_errors": "An initial-state shift can have the wrong sign beside a defect: in our first 450 or so defects, r²SCAN's hole added 0.4 to 1.0 eV at a hydroxyl, and took 0.3 to 1.0 eV from a metal with trapped electrons, 0.2 ± 0.1 from a hydride's metal and 0.1 ± 0.2 from an O beside a vacancy. Beside a charged defect that was alone, with no free carriers, the shifts would be roughly 0.2 eV higher for each positive charge and lower for each negative one, which can be 100% of them, and that isn't added. The few drawn atoms leave the zero of the shifts with a hole unsure by about 0.04 eV, or 8% of a shift of 0.5 eV. In five defects' cells, a cutoff of 600 eV or four k-points moved r²SCAN's shifts by at most 0.01 eV, or 2% of their mean size. Between gases, such shifts were within about 5% of those of PySCF with all electrons, though each metal had only two or three gases. No larger cell was tried, and no second code has repeated a film.", "lab_check": "Against hydroxyls' measured O 1s shifts in eight crystalline hydroxides and oxyhydroxides, r²SCAN's were 14% (0.16 eV) off on average, mostly too small, which passes our bar of 25%. LAK's and HSE06's were 12% off. In amorphous InGaZnO₄, ZnGa₂O₄ and ZnAl₂O₄, seven separations of O 1s from a metal's line, less the same in that metal's own oxide, were 92% (0.23 eV) off in r²SCAN, which misses that bar, though the sources themselves scatter by 0.1 to 0.3 eV. The shifts of metal–metal bonds in GaSe and InSe had the right sign and were 33% too small, but are too few for a test. No shift at a vacancy or a hydride was checked.", "series": "XPS shifts: added H atoms in amorphous In–Zn oxide (In:Zn = 1:2)", "cell": {"name": "cell 7, site 108", "atoms_with_no_defect": "In24 Zn48 O84", "side_Å": 12.44, "film's_density_g/cm³": 6.17}, "charge": "+1", "hydrogen_is": "a hydroxyl", "atoms_within_4_Å_of_the_defect_or_described_below,_by_their_numbers_in_this_cell,_xyz_in_Å": "H 156: 0.00 0.00 0.00; O 150: -0.71 -0.01 -0.69; O 89: 1.57 -0.12 0.76; Zn 41: 0.44 -0.60 -2.20; O 131: -0.59 -1.97 1.31; Zn 62: 1.51 1.87 0.66; Zn 27: -1.25 -2.08 -0.59; In 12: 0.59 -0.29 2.55; Zn 36: -2.64 0.44 -0.41; Zn 46: 2.32 -1.80 0.21; O 114: 1.41 -2.24 -1.50; O 90: -1.37 0.62 2.69; O 85: 0.24 3.15 -0.20; O 108: 1.52 0.93 -2.67; Zn 61: -2.25 -1.19 2.04; O 154: 1.07 1.98 2.55; O 109: -3.02 -1.30 -1.17; Zn 31: 0.78 2.72 -2.08; Zn 57: -1.74 3.29 -0.09; O 155: -3.55 0.12 1.31; O 102: -0.74 -1.47 -3.43; O 80: -3.06 2.21 -1.02; O 141: 3.21 2.24 -0.15", "about_this_form": ["The perfect film here is a lower form of the cell, to which the search for this defect led, though the drawn atoms are the first form's."], "atoms": [{"line": "O 1s of atom 150", "is": "a hydroxyl's O", "neighbours_(and_how_many_O_each_metal_has)": "Zn at 1.99 Å (4 O), Zn at 2.00 Å (4 O), Zn at 2.15 Å (4 O); H at 0.987 Å", "from_the_defect_Å": 0.99, "in_the_perfect_film": "Zn at 1.93 Å (4 O), Zn at 1.94 Å (4 O), Zn at 2.01 Å (5 O), Zn at 2.46 Å (4 O)", "moved_from_there_Å": 0.48, "initial-state_shift_in_r²SCAN_eV": 0.4, "of_which_the_change_from_the_perfect_film_eV": 0.95, "shift_with_the_hole_eV": {"r²SCAN": 1.14, "LAK": 1.25, "HSE06": 1.13}}, {"line": "Zn 2p of atom 36", "is": "the most changed metal within 4 Å", "neighbours": "O at 1.92, 1.94, 1.98 and 2.00 Å; nearest metal Zn at 2.88 Å", "from_the_defect_Å": 2.71, "in_the_perfect_film": "O at 1.94, 1.95, 1.97 and 2.03 Å; nearest metal Zn at 2.89 Å", "moved_from_there_Å": 0.27, "initial-state_shift_in_r²SCAN_eV": -0.02, "of_which_the_change_from_the_perfect_film_eV": 0.27, "shift_with_the_hole_eV": {"r²SCAN": 0.06, "LAK": 0.06, "HSE06": 0.07}}], "other_atoms_within_4_Å": {"columns": "the atom (and its neighbours), its distance from the defect in Å, its initial-state shift in r²SCAN, and the change in that from the perfect film, in eV", "rows": ["O 89 (InZn2, was InZn3) 1.75 -0.34 0.19", "Zn 41 (4 O) 2.32 -0.25 0.00", "O 131 (InZn3) 2.44 -0.28 -0.21", "Zn 62 (4 O, was 5 O) 2.49 -0.21 0.09", "Zn 27 (4 O) 2.50 0.16 -0.24", "In 12 (6 O) 2.64 0.11 0.11", "Zn 46 (4 O) 2.94 -0.45 0.14", "O 114 (InZn3) 3.04 -0.07 -0.07", "O 90 (In2Zn2) 3.08 -0.60 0.00", "O 85 (InZn3) 3.17 0.33 0.35", "O 108 (Zn4) 3.21 0.18 0.17", "Zn 61 (4 O, was 5 O) 3.26 -0.36 -0.09", "O 154 (In2Zn2, was In2Zn3) 3.40 -0.25 0.07", "O 109 (InZn3) 3.49 -0.05 -0.06", "Zn 31 (4 O) 3.51 -0.14 0.00", "Zn 57 (4 O) 3.73 0.08 0.19", "O 155 (InZn3) 3.79 -0.10 0.15", "O 102 (InZn2) 3.80 -0.65 -0.01", "O 80 (InZn3) 3.91 0.54 0.21", "O 141 (Zn4) 3.92 0.02 0.40"]}, "initial-state_shifts_in_r²SCAN_of_the_cell's_83_O_other_than_a_hydroxyl's": {"mean_change_from_the_perfect_film_of_the_12_within_4_Å_eV": 0.1, "greatest_eV": {"here": 0.55, "at_the_same_sites_in_the_perfect_film": 0.56}, "number_over_+0.8_eV": {"here": 0, "at_the_same_sites_in_the_perfect_film": 0}}, "rough_addition_to_the_shifts_beside_the_defect_if_it_were_alone,_with_no_background_or_free_carriers,_as_a_point_charge_in_the_film's_calculated_static_permittivity_eV": 0.19, "mean_seconds_for_one_hole_on_16_vCPUs,_with_the_last_two_starting_from_r²SCAN's_orbitals": {"the start in PBEsol": 187, "r²SCAN": 424, "LAK": 379, "HSE06": 1834}, "run_times": ["r²SCAN ground state, with core levels and field gradients, in VASP, 2 runs (156 to 157 atoms): 447 to 519 s each on 16 vCPUs (AMD EPYC, Intel Xeon).", "single points with a core hole in r²SCAN, then LAK, then HSE06, in VASP, 2 runs (157 atoms): 2,465 to 3,189 s each on 16 vCPUs (AMD EPYC).", "LAK ground state, with core levels and field gradients, in VASP (157 atoms): 823 s on 16 vCPUs (AMD EPYC).", "HSE06 ground state, with core levels and field gradients, in VASP (157 atoms): 1,913 s on 16 vCPUs (Intel Xeon)."]}